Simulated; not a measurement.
{"title": "Selective deposition: Ru(chd)(CO)₃ [tricarbonyl(1,3-cyclohexadiene)ruthenium] on a layer of the inhibitor SiMe₂(NMe₂)₂ [bis(dimethylamino)dimethylsilane] on methylated amorphous SiO₂ (a model of SiOCH), with 2.8 Si–CH₃ and 1.4 OH per nm²", "layer": {"each_molecule_binds_by": "SiMe₂(NMe₂)₂ + H* → SiC₄H₁₂N* + C₂H₇N", "molecules_in_the_full_cell": 1, "molecules_per_nm2": 0.7, "note": "The layer is taken as given here, whether or not it would form and last at a process's temperature."}, "notation": "A star marks what is bound to the surface, and an inhibitor's group is written as its formula in square brackets.", "series": [{"series": "Selective deposition: Ru(chd)(CO)₃ [tricarbonyl(1,3-cyclohexadiene)ruthenium] on a layer of SiMe₂(NMe₂)₂ [bis(dimethylamino)dimethylsilane] on each surface", "what_changes": "the surface"}, {"series": "Selective deposition: each precursor on a layer of SiMe₂(NMe₂)₂ [bis(dimethylamino)dimethylsilane] on methylated amorphous SiO₂ (a model of SiOCH), with 2.8 Si–CH₃ and 1.4 OH per nm²", "what_changes": "the precursor"}, {"series": "Selective deposition: Ru(chd)(CO)₃ [tricarbonyl(1,3-cyclohexadiene)ruthenium] on a layer of each inhibitor on methylated amorphous SiO₂ (a model of SiOCH), with 2.8 Si–CH₃ and 1.4 OH per nm²", "what_changes": "the inhibitor"}], "method": {"slab": "The slab was cut from a glass that the learned potential PET-MAD-S 1.6 quenched from the melt, and that r²SCAN+rVV10 relaxed to zero stress. Its lower part is held, and the cut bonds there are capped with H or OH. That potential chose which silanols to condense, and CH₃ then took the place of four of the six OH that were left. One OH lies in the open, and the other is sheltered, on a Si that also bears a CH₃. r²SCAN+rVV10 relaxed that, and found none of a learned potential's annealed forms lower. Learned potentials proposed the layer's packing. For this record DFT relaxed all but the 34 held atoms of the slab's 126 (Si₃₀C₈H₃₁NO₅₆), in a periodic cell of 12.05 by 12.04 Å at 91° (1.45 nm²) that is 30 Å high.", "dft": "Plane-wave PAW DFT, with a cutoff of 540 eV (around which the plane waves fade out), the Γ point alone, Gaussian smearing of 0.01 eV and a dipole correction. Each gas is one molecule in a box, at the same cutoff. Structures were converged on r²SCAN+rVV10's own forces, to 0.05 eV/Å, or at worst 0.1, unless a doubt says otherwise, by our optimiser, in which a learned potential only chooses the next point. Each energy is then a single point with a search for lower electronic states, magnetic ones included. The values in HSE06-D3(BJ), optB88-vdW, rev-vdW-DF2 and ωB97M-V are such single points on r²SCAN+rVV10's structures, and not those methods' own minima or saddles.", "search": "The structures were proposed by the potential PET-MAD (PET-MAD-S 1.6, learned from r²SCAN without spin), with D3(BJ) added. For binding, the whole precursor was dropped on the layer from up to 32 starts, and the lowest were briefly annealed with the layer. A reaction's own start counts as bound too, unless the potential's way in to it has a hump that would hinder it. A lower start behind such a hump is noted, or listed as a reaction if it binds by over 1.8 eV. Each search's energies count from the lowest, in DFT, of a few forms of the layer alone, among them any lower one that it had itself made. These reactions were searched, unless a note says otherwise: the sort that is fastest on the clean face and up to two others, at the roomiest places that the layer leaves, and the likeliest of a few sorts of attack on the inhibitor. For each, the precursor was lowered into the layer from up to 32 starts, held with its bonds half made, and annealed. The lowest structures were climbed to saddles, or scanned along those bonds. Where the top was low, the precursor was also drawn back out by stages, to look for a higher point on its way in. DFT then converged the best path's top and its products, but didn't follow the path between them. A saddle has a negative curvature in DFT along the reacting bonds, and may have soft unstable motions besides. Where none was reached, the top is a structure that springs held, without the springs' energy, which can lie above or below the true saddle. Where the way in has a top too, the values are for the one whose free energy at 500 K is estimated to be higher, and each rate takes whichever is higher by its own method and temperature. A second learned potential also annealed some of the best structures, and its structure is used where DFT found that clearly lower. A lower pose or path, or another reaction altogether, may exist.", "states": "All of these are r²SCAN+rVV10's, unless a key names another method. An atom's number is its place in the cell, and a bonded neighbour is any atom within about 1.3 times the sum of the covalent radii, which at a saddle can be a mere contact. Energies count from the surface before the step, with any arriving gas far away. A slab's gap and edges are those of the whole thin slab at its k-points, surface states and underside included, so they aren't the material's own. The dipole is the whole cell's, and is positive where its positive end is on top. The room above a site is the mean distance to the inhibitors' nearest heavy atom from points 1.5, 3 and 4.5 Å above it, each counted up to 6 Å. Positions are those of the precursor and the atoms that hold it, with the vacuum along +z.", "rates": "Rates are by transition-state theory, from each named method's energies on r²SCAN+rVV10's structures, with a value for each temperature. The spread is the range of the methods' logarithms. rev-vdW-DF2 and optB88-vdW are close kin, so their agreement shows little. Gases are ideal, with their translation, rigid rotation, symmetry number and spin. Estimated vibrations come from a rule of ours, which turns a gas's rigid motions into soft vibrations and is fitted to calculated ones, so their prefactors are only typical ones. On 919 calculated states, most of them outside that fit, it misses the free energy's thermal part by 12% on average (about 13-fold in a rate at 280 °C), and by far more with bulky ligands, so it's shifted to match a like calculated state where there is one. For a bulky precursor that is bonded or reacting on an insulator's layer, that shift instead comes from fits of ours to how tightly its structure is held, made on about 4,000 calculated states. With each face left out in turn, they miss those states' thermal part by 5% on average (about threefold in a rate at 250 °C). They're less sure in the most crowded states, and at a top that is no saddle. Every site is taken to cover 0.2 nm², to match the calculated one, to ignore its neighbours and to trap each molecule that strikes it while it's empty. Desorption follows from that by detailed balance. “At once” marks a constant over kT/h, about 10¹³ s⁻¹, where this theory fails and no spread is given. A reaction's rate is how fast an unreacted site is converted for good, if that were its only reaction. A product can fall back until its by-product leaves, or until a further step uses it up, which is assumed to take a second. Only the time that a site spends unreacted is counted, so a rate can exceed that step's. The rate includes the wait for a molecule, so it can't exceed the collisions, and methods that all reach that limit may still differ on the barrier. Tunnelling, other conformers and a weakly bound molecule's free gliding are left out, so the spread isn't the whole error. These are single steps on an ideal face, and not rates of growth."}, "known_errors": ["This method's transition states missed our check against measurements: r²SCAN+rVV10 put 18 of 19, mostly of small molecules on silicon and metals, lower against the gas than experiments do, and was off by 0.38 eV on average (76% of their mean size, or 3.7 decades in a rate at 250 °C), and rev-vdW-DF2 by 0.30 eV (59%). A second check judged r²SCAN+rVV10's mean errors by pass marks that we fixed beforehand. Its measurements are mostly of small molecules, and its desorptions mostly of weakly bound ones, near 200 K. The 55 free-energy barriers to desorption from metals were 22% off, mostly too high, which passes, but is no better than guessing one value for all (rev-vdW-DF2 was 30% off, mostly too low, and misses). Without Au and Ag r²SCAN+rVV10's error is 32%, which would miss. The 31 on bare oxides and graphite were 18% off, which passes (rev-vdW-DF2 was 29% off, and misses). The 20 prefactors of desorption were 1.5 decades off, mostly too high, which only just passes, but is no better than guessing one value for all. The 16 free-energy barriers to a first reaction on metals were 26% off, mostly too low, which misses (rev-vdW-DF2 was 26% off, mostly too low, and misses). The 14 free-energy barriers to a layer's decomposition on metals were 51% off, mostly too high, which misses, and is no better than guessing one value for all (rev-vdW-DF2 was 50% off, and misses). The worst was four times too high, in a perfect layer that left its fragments no free site, and 3 more layers gave no value. The 10 chances that a precursor reacts at a collision were 4.2 decades off, too high in 8, which misses, and is no better than guessing one value for all (rev-vdW-DF2 was 4.0 decades off, too high in 8, and misses). About half of those references are our estimates from the dose that saturates a face, whereas the calculation is for its best site. The 12 chances that H₂ or CH₄ reacts at a collision with a metal were 1.6 decades off, too high in 12, which passes (rev-vdW-DF2 was 1.0 decades off, too high in 10, and passes). The 43 full layers' densities were 27% off, which misses. On metals the outcome was right for 42 of 43 molecules that react on heating, and 18 of 27 that leave whole, which misses. Another 5 of its slowest cases hadn't ended. No rate was checked for a precursor of Mo, Ru or Hf, on a native oxide, or for any precursor on a layer.", "The layer is one packing in a small periodic cell, on an ideal slab, and a missing molecule repeats in every cell. A real layer has a range of gaps, and boundaries and dirt, and can spread aside to make room. A co-reactant can also change it, as by hydrolysing a silane's remaining ligands. So these numbers don't say whether a real film grows. No barrier in a layer has been checked against a measurement.", "Forty cases on layers were searched again, from another seed and with twice the effort. In r²SCAN+rVV10, 76 bound states moved by 0.06 eV on average (5% of the binding), and three were lower by 0.2 to 0.9 eV. 126 reactions' tops moved by 0.15 eV (13% of their mean distance from the gas's level): 12 were lower by 0.2 to 1.3 eV, and 14 higher by 0.2 to 1.0. So the fastest rate at 250 °C moved over a hundredfold on 17 of 75 faces. Both searches share their potentials and their rules for sites, and can miss the same path.", "Outside the rates, energies are electronic ones, extrapolated to no smearing, with no zero-point, thermal or entropy terms and no spin–orbit coupling. They hold for this slab and coverage, and the slab's size wasn't varied for this case.", "These are calculated steps on ideal slabs, and no forecast of whether or where a film grows, even where the methods agree. A rule that we built on such steps called 22 of 50 published cases of selective deposition rightly (44%), where always saying “no selectivity” gets 25.", "The SiOCH slab may not be in its lowest form. "], "doubts": ["This is one patch of 1.5 nm² of one glass, whose sites differ from each other and from other patches'. It has strained small rings, and hollows about 5 Å deep. Its methyls are all on top, where a real low-k film also has them inside, and often pores."], "on_the_full_layer": {"doubts": ["Some of these results are doubtful; see the notes after them."], "the_layer_alone": {"room_above_the_roomiest_site_Å": 6.0, "gap_eV": {"r²SCAN+rVV10": 3.83, "HSE06-D3(BJ)": 4.71}, "band_edges_from_the_vacuum_eV": {"r²SCAN+rVV10": {"highest_filled": -5.03, "lowest_empty": -1.2}, "HSE06-D3(BJ)": {"highest_filled": -5.71, "lowest_empty": -1.0}}, "dipole_e_Å": 0.03}, "binding": {"value": {"quantity": "adsorption energy of the whole precursor, which is negative where it binds", "eV": {"r²SCAN+rVV10": -0.63, "HSE06-D3(BJ)": -0.7, "optB88-vdW": -0.83, "rev-vdW-DF2": -0.55, "ωB97M-V": -0.7}, "agreement": "The slab's 5 methods with dispersion agree on the sign, and span 0.28 eV, or 44% of r²SCAN+rVV10's value."}, "held_by": "no bond or hydrogen bond, going by distances", "shortest_distances_Å": {"its H to an inhibitor's H": 2.33}, "height_of_its_Ru_above_the_undisturbed_layer's_highest_heavy_atom_Å": 0.3, "bader_charge_of_the_bound_molecule_e": 0.0}, "reactions": [{"sort": "loss of its CO to the gas", "equation": "Ru(chd)(CO)₃ → Ru(chd)(CO)₂* + CO"}, {"sort": "addition of the face's O–H to its chd ligand and its Ru", "equation": "O–H* + Ru(chd)(CO)₃ → O–Ru(CO)₃(chd·H)*"}, {"sort": "an attack at a lone pair of the inhibitor's N", "equation": "[C₄H₁₂NSi]* + Ru(chd)(CO)₃ → [C₄H₁₂NSi]Ru(chd)(CO)₂* + CO", "outcome": "DFT converged a saddle. On the way in between the inhibitors, the potential found no hump that lay above both its own top of the reaction and a level 1.1 eV under the gas.", "doubts": ["Some of these results are doubtful; see the notes after them."], "values": [{"quantity": "energy of the saddle, from the layer and the gas apart", "eV": {"r²SCAN+rVV10": 1.28, "HSE06-D3(BJ)": 1.27, "optB88-vdW": 1.04, "rev-vdW-DF2": 1.31, "ωB97M-V": 1.11}, "agreement": "The slab's 5 methods with dispersion agree on the sign, and span 0.27 eV, or 21% of r²SCAN+rVV10's value."}, {"quantity": "barrier, from the bound precursor to the saddle", "eV": {"r²SCAN+rVV10": 1.91, "HSE06-D3(BJ)": 1.97, "optB88-vdW": 1.88, "rev-vdW-DF2": 1.87, "ωB97M-V": 1.81}, "agreement": "The slab's 5 methods with dispersion span 0.16 eV, or 8% of r²SCAN+rVV10's value."}, {"quantity": "reaction energy with all the products on the surface, from the layer and the gas apart", "eV": {"r²SCAN+rVV10": 0.63, "HSE06-D3(BJ)": 0.61, "optB88-vdW": 0.46, "rev-vdW-DF2": 0.71, "ωB97M-V": 0.3}, "agreement": "The slab's 5 methods with dispersion agree on the sign, and span 0.41 eV, or 65% of r²SCAN+rVV10's value."}, {"quantity": "reaction energy with its last product in the gas, from the layer and the gas apart", "eV": {"r²SCAN+rVV10": 0.78, "HSE06-D3(BJ)": 0.75, "optB88-vdW": 0.64, "rev-vdW-DF2": 0.82, "ωB97M-V": 0.45}, "agreement": "The slab's 5 methods with dispersion agree on the sign, and span 0.37 eV, or 47% of r²SCAN+rVV10's value."}], "states": [{"state": "the reaction's top", "energy_eV": 1.28, "lengths_Å": {"Ru127–N119": 3.11, "Ru127–C142": 2.88}, "height_of_its_Ru_above_the_undisturbed_layer's_highest_heavy_atom_Å": 1.2, "bonded_neighbours_Å": {"N119": "C120 1.46, C118 1.47, Si109 1.75", "Ru127": "C146 1.87, C144 1.87, C130 2.11, C131 2.18, C132 2.23, C133 2.27", "C142": "O143 1.14"}, "bader_charges_e": {"N119": -1.47, "Ru127": 0.8, "C142": 1.13}, "gap_eV": {"r²SCAN+rVV10": 2.51, "HSE06-D3(BJ)": 3.35}, "dipole_e_Å": -0.53}, {"state": "the products on the surface", "energy_eV": 0.63, "lengths_Å": {"Ru127–N119": 2.35, "Ru127–C142": 4.12}, "height_of_its_Ru_above_the_undisturbed_layer's_highest_heavy_atom_Å": 1.1, "bonded_neighbours_Å": {"N119": "C120 1.48, C118 1.48, Si109 1.78, Ru127 2.35", "Ru127": "C146 1.87, C144 1.87, C130 2.14, C131 2.18, C132 2.22, C133 2.26, N119 2.35", "C142": "O143 1.13"}, "bader_charges_e": {"N119": -1.44, "Ru127": 0.83, "C142": 1.21}, "gap_eV": {"r²SCAN+rVV10": 3.14, "HSE06-D3(BJ)": 3.83}, "dipole_e_Å": -0.78}, {"state": "the surface without what leaves", "energy_eV": 0.78, "lengths_Å": {"Ru127–N119": 2.34}, "height_of_its_Ru_above_the_undisturbed_layer's_highest_heavy_atom_Å": 1.0, "bonded_neighbours_Å": {"N119": "C120 1.48, C118 1.48, Si109 1.78, Ru127 2.34", "Ru127": "C146 1.87, C144 1.87, C130 2.14, C131 2.18, C132 2.22, C133 2.25, N119 2.34"}, "bader_charges_e": {"N119": -1.44, "Ru127": 0.82}, "gap_eV": {"r²SCAN+rVV10": 3.1, "HSE06-D3(BJ)": 3.79}, "dipole_e_Å": -0.75}], "positions_Å": {"the reaction's top": "Si109 11.58 0.49 17.36; C118 13.75 2.05 17.94; N119 13.31 0.74 17.45; C120 13.95 0.45 16.16; Ru127 14.63 -1.12 19.56; C128 16.50 -3.55 19.48; C129 15.60 -3.72 20.72; C130 14.30 -2.96 20.56; C131 13.60 -3.03 19.29; C132 14.43 -2.86 18.18; C133 15.82 -2.69 18.43; H134 16.75 -4.52 19.05; H135 17.45 -3.09 19.76; H136 15.36 -4.78 20.89; H137 16.11 -3.37 21.62; H138 13.69 -2.91 21.45; H139 12.52 -3.12 19.20; H140 14.02 -2.69 17.19; H141 16.43 -2.42 17.57; C142 16.65 0.22 18.00; O143 17.77 0.04 18.06; C144 16.05 -0.53 20.62; O145 16.91 -0.36 21.37; C146 13.32 -0.23 20.55; O147 12.53 0.27 21.23"}, "notes_on_the_results": {"doubts": ["Its saddle wasn't followed down to the reactants and the products."]}}], "rates": {"celsius": [150, 250, 350], "gas_pressure_Pa": 10, "log10_collisions_with_a_site_per_second": [4.2, 4.2, 4.1], "the_whole_molecule": {"vibrations": "estimated", "entropy_of_adsorption_J_per_mol_K_at_250_C_and_1_bar": -194, "desorption": {"log10_rate_constant_per_second": {"r²SCAN+rVV10": [11.9, "at once", "at once"], "rev-vdW-DF2": [12.8, "at once", "at once"], "optB88-vdW": [9.5, 11.1, 12.2], "HSE06-D3(BJ)": [11.1, 12.4, "at once"], "ωB97M-V": [11.1, 12.4, "at once"], "spread": [3.3, null, null]}}, "log10_share_of_sites_taken_if_it_did_not_react": {"r²SCAN+rVV10": [-7.7, -8.9, -9.8], "rev-vdW-DF2": [-8.6, -9.7, -10.4], "optB88-vdW": [-5.3, -7.0, -8.1], "HSE06-D3(BJ)": [-6.9, -8.3, -9.2], "ωB97M-V": [-6.9, -8.3, -9.2], "spread": [3.3, 2.7, 2.3]}}, "reactions": [{"equation": "Ru(chd)(CO)₃ → Ru(chd)(CO)₂* + CO"}, {"equation": "O–H* + Ru(chd)(CO)₃ → O–Ru(CO)₃(chd·H)*"}, {"equation": "[C₄H₁₂NSi]* + Ru(chd)(CO)₃ → [C₄H₁₂NSi]Ru(chd)(CO)₂* + CO, where the inhibitor's group is in square brackets", "vibrations": "estimated", "over_its_transition_state_from_the_bound_molecule": {"log10_prefactor_per_second_at_250_C": 13.0, "arrhenius_activation_energy_eV_at_250_C": {"r²SCAN+rVV10": 1.89, "rev-vdW-DF2": 1.85, "optB88-vdW": 1.86, "HSE06-D3(BJ)": 1.95, "ωB97M-V": 1.79}, "log10_rate_constant_per_second": {"r²SCAN+rVV10": [-9.6, -5.3, -2.3], "rev-vdW-DF2": [-9.0, -4.8, -2.0], "optB88-vdW": [-9.1, -4.9, -2.1], "HSE06-D3(BJ)": [-10.2, -5.8, -2.8], "ωB97M-V": [-8.4, -4.3, -1.5], "spread": [1.8, 1.5, 1.3]}}, "log10_reverse_rate_constant_per_second": {"r²SCAN+rVV10": [5.0, 6.4, 7.4], "rev-vdW-DF2": [5.6, 6.9, 7.9], "optB88-vdW": [5.9, 7.1, 8.0], "HSE06-D3(BJ)": [4.8, 6.3, 7.3], "ωB97M-V": [3.0, 4.9, 6.1], "spread": [2.9, 2.2, 1.9]}, "desorption_of_its_by_product": "at once", "log10_chance_that_a_colliding_molecule_reacts_before_it_leaves": {"r²SCAN+rVV10": [-21.5, -18.4, -16.2], "rev-vdW-DF2": [-21.8, -18.7, -16.5], "optB88-vdW": [-18.6, -16.1, -14.3], "HSE06-D3(BJ)": [-21.3, -18.3, -16.1], "ωB97M-V": [-19.4, -16.7, -14.8], "spread": [3.2, 2.6, 2.2]}, "log10_rate_per_site_per_second_if_it_were_the_only_reaction": {"r²SCAN+rVV10": [-17.3, -14.2, -12.1], "rev-vdW-DF2": [-17.6, -14.5, -12.4], "optB88-vdW": [-14.4, -11.9, -10.2], "HSE06-D3(BJ)": [-17.1, -14.1, -12.0], "ωB97M-V": [-15.2, -12.6, -10.7], "spread": [3.2, 2.6, 2.2]}}]}, "notes_on_the_results": {"doubts": ["D3's coefficients for Ru switch near these structures, by a step of about 0.12 eV for each such atom, so HSE06-D3(BJ)'s values are less sure."]}}, "run_times": ["annealing of the layer with the learned potential PET-MAD and D3(BJ) (126 atoms): 526 s on 16 vCPUs (AMD EPYC).", "search for the precursor's poses on the layer with the learned potential PET-MAD and D3(BJ) (147 atoms): 890 s on 16 vCPUs (Intel Xeon).", "search for the precursor's reaction in the layer with the learned potential PET-MAD and D3(BJ), 3 runs (147 atoms): 1,746 to 3,250 s each on 16 vCPUs (Intel Xeon).", "r²SCAN+rVV10 relaxation of a molecule in the DFT code, with the learned potential PET-MAD choosing the steps, 2 runs (2 to 21 atoms): 14 to 39 s each on 8 vCPUs (AMD EPYC).", "r²SCAN+rVV10 single point of a molecule in the DFT code, with a search for lower electronic states, 2 runs (2 to 21 atoms): 18 to 40 s each on 8 vCPUs (AMD EPYC).", "r²SCAN+rVV10 relaxation, with the learned potential PET-MAD choosing the steps, 9 runs (126 to 147 atoms): 32 to 257 s each on 16 vCPUs (AMD EPYC, Intel Xeon).", "anneals by molecular dynamics, and relaxations with a learned potential, and not DFT, 3 runs (147 atoms): 133 to 174 s each on one shared H100.", "r²SCAN+rVV10 single point, with a search for lower electronic states, 8 runs (126 to 147 atoms): 75 to 219 s each on 16 vCPUs (AMD EPYC, Intel Xeon).", "r²SCAN+rVV10 held relaxation, with the learned potential PET-MAD choosing the steps, 3 runs (147 atoms): 58 to 195 s each on 16 vCPUs (AMD EPYC, Intel Xeon).", "r²SCAN+rVV10 search for a saddle in the DFT code, with the learned potential PET-MAD choosing the steps, 2 runs (147 atoms): 511 to 850 s each on 16 vCPUs (AMD EPYC, Intel Xeon).", "rev-vdW-DF2 single point, with a search for lower electronic states (126 atoms): 98 s on 16 vCPUs (AMD EPYC).", "optB88-vdW single point, with a search for lower electronic states (126 atoms): 63 s on 16 vCPUs (AMD EPYC).", "HSE06-D3(BJ) single point, with a search for lower electronic states (126 atoms): 15 s on one H200.", "ωB97M-V single point, with a search for lower electronic states (126 atoms): 25 s on one H200.", "rev-vdW-DF2 single point of a molecule in the DFT code, with a search for lower electronic states, 2 runs (2 to 21 atoms): 12 to 34 s each on 8 vCPUs (AMD EPYC).", "optB88-vdW single point of a molecule in the DFT code, with a search for lower electronic states, 2 runs (2 to 21 atoms): 10 to 30 s each on 8 vCPUs (AMD EPYC).", "HSE06-D3(BJ) single point of a molecule in the DFT code, with a search for lower electronic states (21 atoms): 9 s on one H200.", "ωB97M-V single point of a molecule in the DFT code, with a search for lower electronic states (21 atoms): 17 s on one H200.", "HSE06-D3(BJ) single point of a molecule in the DFT code, with a search for lower electronic states (2 atoms): 11 s on 8 vCPUs (AMD EPYC).", "ωB97M-V single point of a molecule in the DFT code, with a search for lower electronic states (2 atoms): 28 s on 8 vCPUs (AMD EPYC).", "rev-vdW-DF2 single points on 7 structures in the DFT code, with a search for lower electronic states (147 atoms): 624 s on 16 vCPUs (Intel Xeon).", "optB88-vdW single points on 7 structures in the DFT code, with a search for lower electronic states (147 atoms): 302 s on 16 vCPUs (AMD EPYC).", "HSE06-D3(BJ) single points on 7 structures in the DFT code, with a search for lower electronic states (147 atoms): 3,517 s on 16 vCPUs (Intel Xeon).", "ωB97M-V single points on 7 structures in the DFT code, with a search for lower electronic states (147 atoms): 9,262 s on 16 vCPUs (Intel Xeon)."]}